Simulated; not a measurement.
{"formula": "Li4Ca(BO3)2", "space_group": "Pnnm", "property": "point defect", "of": {"defect": "Ca on Li's site", "site": ["Li", "4g", 0.169, 0.4523, 0]}, "method": {"name": "HSE06 supercell at one k-point, with the atoms held where r²SCAN left them after a search in PBEsol, and corrected for its size", "program": "VASP 6.6.1, with our DFT code for the band gap and the permittivities, and pydefect 0.10.1 for the correction"}, "notes": ["Charges from +1 to −1 were calculated, in a supercell of 104 atoms whose images lie 10.6 Å apart. There, at one mean-value k-point, away from Γ, VASP relaxed twelve defect structures with PBEsol, and then, with r²SCAN, the best at each charge that the defect held. A relaxation stops, often at its first step in the second functional, once it is predicted to gain under 4 meV more in the first or 8 meV in the second, and that gain is counted. One that runs out of steps may have up to 50 meV left. The size correction (after Kumagai and Oba) uses a static permittivity of 5.6 to 11.6 by axis. Of two sites it is on the one that is lowest at a charge of +1, by 0.50 eV in PBEsol. Its other charges were started only there, and on another site its levels may differ.", "Only the nearest neighbours are listed, so longer bonds may be left out.", "The remaining notes are on the crystal's structure and ground state.", "The gap in r²SCAN is typically 20 to 30% too narrow, by our tests."], "caution": "Some of these results are doubtful; see the notes after them.", "values": {"host_band_gap_eV": 6.68, "stable_charges": [1, 0, -1], "transition_levels": [{"charges": "+1/0", "above_valence_band_eV": 5.76, "below_conduction_band_eV": 0.93}, {"charges": "0/-1", "above_valence_band_eV": 5.78, "below_conduction_band_eV": 0.9}]}, "structure": {"cell": {"a": 8.055, "b": 9.211, "c": 3.464}, "sites": [["Li", "4g", 0.169, 0.4523, 0], ["Li", "4g", 0.4854, 0.8019, 0], ["Ca", "2a", 0, 0, 0], ["B", "4g", 0.2274, 0.7098, 0], ["O", "4g", 0.0711, 0.6499, 0], ["O", "4g", 0.2526, 0.8584, 0], ["O", "4g", 0.3647, 0.6188, 0]], "relaxed_in": "r²SCAN", "starting_structure": "a calculated one from the Materials Project"}, "ground_state": {"method": "r²SCAN", "program": "our DFT code", "energy_above_hull_meV_per_atom": 0, "magnetic_order": "none"}, "notes_on_the_results": {"notes": ["VASP then ran HSE06 on three of the defect's structures and on the perfect cell, with the atoms held. Those are the states that were stable in r²SCAN or might become so, and the hybrid hasn't tested any other charge. The valence-band top is the perfect cell's highest level, moved by r²SCAN's step from its k-point to the true top, and the gap of 6.7 eV is HSE06's by our DFT code.", "As the Fermi level rises through the gap, the defect's charge goes from +1 to 0, then −1. (+1/0) lies 5.76 eV above the valence-band top and 0.93 eV below the conduction-band bottom. (0/−1) lies 5.78 eV above the valence-band top and 0.90 eV below the conduction-band bottom.", "Counting from the valence-band top, the study from r²SCAN's energies, in the same gap, has (+1/0) at 5.64 eV; (0/−1) at 5.77 eV.", "At a charge of +1, it has 5 O at 2.20 to 2.29 Å and 1 B at 2.63 Å, where Li had 5 O at 1.98 to 2.20 Å and 1 B at 2.42 Å. At a charge of 0, with one unpaired electron, it has 5 O at 2.21 to 2.31 Å and 1 B at 2.68 Å, where Li had 5 O at 1.98 to 2.20 Å and 1 B at 2.42 Å. At a charge of −1, it has 5 O at 2.21 to 2.34 Å and 2 B at 2.66 Å, where Li had 5 O at 1.98 to 2.20 Å and 1 B at 2.42 Å (of which 1 B is now 2.70 Å away).", "The charge 0 is stable by only 0.01 eV, which is within this method's error, so it may not be stable at all. HSE06 often makes so wide a gap too narrow, by a few tenths of an eV or, in the widest, by over 2 eV, so levels may lie further from one edge or both than is given, and one just inside the true gap may be missed."], "on_the_method": {"known_error": "This sort of defect wasn't checked systematically, but donors' levels deeper than 0.1 eV were 0.3 eV from measured ones on average, and anion vacancies' 0.5 eV."}}, "run_times": {"this_property": ["Our DFT code, r²SCAN single point (26 atoms, 40 k-points): 9 s on 4 vCPUs (Intel Xeon).", "Our DFT code, HSE06 single point with band energies (26 atoms, 24 k-points, bands at 1 k-point): 60 s on 16 vCPUs (Intel Xeon).", "Our DFT code, r²SCAN single point with band energies (26 atoms, 108 k-points, bands at 4 k-points): 11 s on 4 vCPUs (Intel Xeon).", "Our DFT code, r²SCAN DFPT Γ-point phonons, permittivity and Born charges with their ground state (26 atoms, 40 k-points, further k-points of its own for the field's response): 39 s on 16 vCPUs (AMD EPYC).", "pydefect, finite-size charge corrections, 13 runs: 2 to 3 s each on 4 vCPUs, summing to 27 s.", "Its runs, timed or not, include those on the perfect crystal, and the semilocal search for the defect's structures."]}}